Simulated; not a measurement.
{"formula": "Ba8P3NCl4", "space_group": "R-3m", "property": "electric field gradients and quadrupole couplings", "method": {"name": "r²SCAN+rVV10", "program": "dft", "known_error": "In our tests on 74 crystals, 83 quadrupole couplings of various elements lay typically 10% from the measured ones, and within 25% four times in five, though small ones can be far off."}, "notes": ["The gradients are for atoms at rest. Vzz is the tensor's principal value of largest size. A coupling is the size of eQVzz/h, for the isotope's tabulated quadrupole moment Q (Stone, IAEA, INDC(NDS)-0833, 2021). A site's number counts its element's sites in the structure's order.", "The remaining notes are on the crystal's structure and ground state.", "The gap in r²SCAN+rVV10 is typically 20 to 30% too narrow, by our tests."], "values": {"sites": {"Ba1": {"Vzz_1e21_V_per_m2": 3.53, "asymmetry": 0.0, "isotope": "137Ba", "quadrupole_coupling_size_MHz": 20.1, "highest_NQR_line_MHz": 10.1}, "Ba2": {"Vzz_1e21_V_per_m2": 3.82, "asymmetry": 0.27, "isotope": "137Ba", "quadrupole_coupling_size_MHz": 21.8, "highest_NQR_line_MHz": 11.0}, "P": {"Vzz_1e21_V_per_m2": 1.29, "asymmetry": 0.49}, "N": {"Vzz_1e21_V_per_m2": 0.67, "asymmetry": 0.0, "isotope": "14N", "quadrupole_coupling_size_MHz": 0.332, "highest_NQR_line_MHz": 0.249}, "Cl1": {"Vzz_1e21_V_per_m2": -1.56, "asymmetry": 0.0, "Vzz_axis": "along c", "isotope": "35Cl", "quadrupole_coupling_size_MHz": 3.07, "highest_NQR_line_MHz": 1.54}, "Cl2": {"Vzz_1e21_V_per_m2": 1.13, "asymmetry": 0.13, "Vzz_axis": "at 53° to its shortest bond (to Ba)", "isotope": "35Cl", "quadrupole_coupling_size_MHz": 2.24, "highest_NQR_line_MHz": 1.12}}}, "structure": {"cell": {"a": 9.012, "c": 22.571}, "sites": [["Ba", "6c", 0, 0, 0.2422], ["Ba", "18h", 0.1554, 0.8446, 0.5711], ["P", "9d", 0.5, 0, 0.5], ["N", "3b", 0, 0, 0.5], ["Cl", "3a", 0, 0, 0], ["Cl", "9e", 0.5, 0, 0]], "relaxed_in": "r²SCAN+rVV10", "starting_structure": "a calculated one from the Alexandria database"}, "ground_state": {"method": "r²SCAN+rVV10", "program": "dft", "energy_above_hull_meV_per_atom": 39, "magnetic_order": "none"}, "notes_on_the_results": {"notes": ["By Löwdin's projections, Cl1's p orbital along the axis of Vzz holds 1.85 electrons, and the two across it 1.84 each on average; Cl2's p orbital along the axis of Vzz holds 1.82 electrons, and the two across it 1.83 each on average. These counts move charge from anions to cations, so they compare only between sites with like neighbours, and to about 0.03 electron. In our tests an imbalance of under 0.2 electron followed the gradient poorly."]}, "run_times": {"this_property": ["r²SCAN+rVV10 single point with electric field gradients (16 atoms, 4×4×4 k-mesh): 34 s on 4 vCPUs (Intel Xeon).", "r²SCAN+rVV10 single point (16 atoms, 4×4×4 k-mesh): 44 s on 4 vCPUs (Intel Xeon).", "Together these used 5.2 vCPU-minutes."]}}